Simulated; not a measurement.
{"subject": "Diffusion of one Cu adatom on Ru(0001) with Zr in a quarter of its top layer", "series": ["Adatoms on Ru(0001) with Zr in a quarter of its top layer, in which the adatom changes", "Cu adatoms on Ru(0001), with a solute in a quarter of its top layer, in which the solute changes"], "substrate": "The cell has Ru₆₀Zr₄ and one adatom, in 10.79 × 10.79 Å at 60°, and is 21.9 Å high. It was cut from the hcp crystal (a = 2.697 Å in r²SCAN+rVV10, and r²SCAN+rVV10's c/a of 1.577), with close-packed rows along x, and its lowest 32 atoms are held. The added element's arrangement is a chosen model, p(2×2), and wasn't compared with others, such as mixed, clustered or misfitted ones. The clean slab was relaxed in each semilocal method, also from one random shake, which found nothing lower by over 0.02 eV. No other reconstruction was tried, whatever the real face does.", "method": {"r²SCAN+rVV10": "Plane-wave PAW in the DFT code, with a cutoff of 450 eV (the middle of a smooth one), 3 × 3 k-points centred on Γ, Gaussian smearing of 0.15 eV extrapolated to zero, and a dipole correction. Sites and saddles were run without spin, unless a test of each found a lower magnetic state. Each site and saddle is converged to 0.03 eV/Å on DFT's own forces, and each saddle's DFT curvature along its path is negative or nearly zero, unless a doubt says otherwise. Forces had an SCF tolerance of 1e-6 eV an atom, which is looser than the default. Each energy had the default, and the program's search for lower electronic states.", "PBEsol": "Converged in the same way at its own lattice constant (-0.2%), with a cutoff of 420 eV. Its points began at r²SCAN+rVV10's, and it had no search of its own for other sites or paths.", "RPBE": "Converged in the same way at its own lattice constant (+1.4%), with a cutoff of 420 eV. Its points began at r²SCAN+rVV10's, and it had no search of its own for other sites or paths.", "search": "The learned potential PET-MAD-S v1.6.0, corrected to this case's 16 r²SCAN+rVV10 points, proposed the structures. From 9 unlike places it found 2 sites and traced 1 path between sites, and 5 exchanges with one surface atom, of which DFT followed the lowest if it came within about 0.6 eV of the hops. Every energy here is DFT's, but which sites a saddle joins, and the stability of each point in other directions, rest on that corrected potential. An exchange that DFT didn't follow can still end far below the adatom's lowest site.", "left_out": "The energies have no zero-point or thermal part, and no spin–orbit coupling. The cell is neutral, and the surface has no defects but those named."}, "known_errors": ["No measurement on a strained, capped, alloyed or partly covered metal was compared. Against 87 measured barriers on flat faces, mostly of metals, r²SCAN+rVV10's median error is 26% (0.08 eV), more often too high than too low, which misses our mark of 20%. Between cases that share an adatom or a substrate and differ by over 0.1 eV, it has the right order in 169 of 186 pairs, with a mean error of 47% of the mean difference. The measurements have errors too, and those of different laboratories sometimes differ severalfold. On the 67 that all three have, the median errors are 25% in r²SCAN+rVV10, 26% in PBEsol and 19% in RPBE.", "Against 26 measured adsorption energies of metal atoms, nearly all on metals, r²SCAN+rVV10's median error is 26% (0.53 eV; always guessing the measured median gives 15%), and it binds too strongly in 21. That misses our mark of 10%.", "A harder search from other starts, begun on another potential, was made for 24 random cases of this sort. It changed none of 31 barriers by over 0.03 eV, and 2 more had a value in only one of the searches. Rearranged structures are only met by chance, and it met one over 0.1 eV below the usual search's lowest in 1 of those cases. In one its lowest site was 1.6 eV (20%) higher.", "In 15 random cases on flat metals, two more layers with a finer k-mesh and more vacuum changed barriers by a mean of 0.01 eV (2% of their mean size) and at most 0.03 eV, and adsorption energies by a mean of 0.04 eV (1% or less of their mean size) and at most 0.14 eV. In 1 case the larger cell gave no barrier. In one more the two cells' lowest sites were unlike structures, 2.8 eV apart.", "In 11 random cases on flat metals, a wider cell changed barriers by a mean of 0.01 eV (3% of their mean size) and at most 0.07 eV, and adsorption energies by a mean of 0.04 eV (1% of their mean size) and at most 0.11 eV. In one more the two cells' lowest sites were unlike structures, 1.1 eV apart."], "meanings": "An adsorption energy is from the clean slab and the free atom, and is negative where the atom binds. A barrier for hopping is the highest saddle on the lowest route that was found from the adatom's lowest site to a copy of it, less that site's energy. A structure counts as rearranged, and not as a site, if an atom of the slab has left its place, or if the adatom lies over 2 Å below where it would touch the slab from above (by covalent radii).", "energies_eV": {"barrier for hopping, in the easiest direction": {"r²SCAN+rVV10": 0.694, "PBEsol": 0.696, "RPBE": 0.556}, "adsorption energy": {"r²SCAN+rVV10": -3.991, "PBEsol": -3.955, "RPBE": -3.119}}, "agreement_between_methods": ["The barrier for hopping spans 0.140 eV among these 3 methods, or 22% of their mean size.", "The adsorption energy spans 0.872 eV among these 3 methods, or 24% of their mean size.", "They agree on the sign of each energy that more than one of them gives."], "rates_per_second": {"about": "At 25, 100, 250 and 400 °C, for crossing one copy of that saddle from the site that its barrier counts from, by transition-state theory with no tunnelling or recrossing. Every method takes r²SCAN+rVV10's prefactors, which treat the adatom alone, on a held slab, as a quantum harmonic oscillator. The prefactors haven't been checked against measurements, and an error of 0.1 eV in a barrier changes a rate 49-fold at 25 °C and 5.6-fold at 400 °C.", "hopping, in the easiest direction": {"prefactor": "4.1e12, 4.1e12, 4.1e12, 4.1e12 (from vibrations of 2.7, 2.7 and 5.8 THz at the site, and 1.7 and 6.1 THz across the saddle)", "r²SCAN+rVV10": "7.7e0, 1.7e3, 8.5e5, 2.6e7", "PBEsol": "7.1e0, 1.6e3, 8.1e5, 2.5e7", "RPBE": "1.6e3, 1.3e5, 1.8e7, 2.8e8", "fastest_over_slowest": "2.3e2, 78, 22, 11"}}, "routes_in_r²SCAN+rVV10": {"barrier for hopping, in the easiest direction": "Routes of this height span the whole plane. On the corrected potential one of them has 2 moves, of 3.1 and 3.1 Å, and advances by (2.7, -4.7) Å."}, "sites_and_saddles_in_r²SCAN+rVV10": {"lowest site": {"place": "an hcp hollow (above an atom of the second layer)", "nearest_neighbours_A": "3 Ru at 2.50", "height_over_the_clean_slab's_outermost_atom_A": 1.48, "most_displaced_atom_of_the_slab": "Ru, by 0.04 Å", "adatom's_Bader_charge_e": -0.13, "adatom's_Hirshfeld_moment_muB": 0.0, "change_in_the_work_function_eV": -0.11, "atoms_around_the_adatom_A": "Cu 0.00 0.00 0.00; Ru 0.00 1.59 -1.93; Ru 1.37 -0.79 -1.93; Ru -1.37 -0.79 -1.93; Zr 2.68 1.55 -1.47; Zr 0.00 -3.09 -1.47; Zr -2.68 1.55 -1.47; Ru 0.00 0.00 -3.99"}, "saddle of the hop": {"energy_over_the_lowest_site_eV": 0.694, "place": "0.5 Å from the site atop an atom", "nearest_neighbours_A": "1 Ru at 2.32, 1 Zr at 2.86", "height_over_the_clean_slab's_outermost_atom_A": 1.74, "most_displaced_atom_of_the_slab": "Ru, by 0.07 Å", "adatom's_Bader_charge_e": -0.16, "adatom's_Hirshfeld_moment_muB": 0.0, "change_in_the_work_function_eV": -0.18, "adatom's_rough_share_of_the_motion_along_the_path": 0.98, "atoms_around_the_adatom_A": "Cu 0.00 0.00 0.00; Ru -0.24 -0.43 -2.27; Zr 1.13 1.95 -1.76; Ru -1.57 1.90 -2.17; Ru 2.47 -0.39 -2.17; Zr -1.57 -2.72 -1.74; Ru -2.93 -0.40 -2.20; Ru 1.12 -2.77 -2.19"}, "other site 1": {"energy_over_the_lowest_site_eV": 0.011, "place": "an fcc hollow (above no atom of the second layer)", "nearest_neighbours_A": "3 Ru at 2.51", "height_over_the_clean_slab's_outermost_atom_A": 1.49, "most_displaced_atom_of_the_slab": "Ru, by 0.06 Å", "adatom's_Bader_charge_e": -0.14, "adatom's_Hirshfeld_moment_muB": 0.0, "change_in_the_work_function_eV": -0.11, "atoms_around_the_adatom_A": "Cu 0.00 0.00 0.00; Ru 1.39 0.81 -1.93; Ru 0.00 -1.61 -1.93; Ru -1.40 0.81 -1.93; Zr 2.66 -1.54 -1.49; Zr 0.00 3.08 -1.49; Zr -2.67 -1.54 -1.49"}}, "clean_surface": {"work_function_eV": {"r²SCAN+rVV10": 4.41, "PBEsol": 4.39, "RPBE": 4.13}, "top_layer's_d_band_centre_from_the_Fermi_level_eV": {"r²SCAN+rVV10": {"Ru": -1.38, "Zr": 1.25}}}, "free_atom": {"moment_muB": {"r²SCAN+rVV10": 1.0, "PBEsol": 1.0, "RPBE": 1.0}}, "run_times": ["r²SCAN+rVV10 relaxation of a bulk metal in the DFT code (2 atoms): 12 s on 8 vCPUs (AMD EPYC).", "r²SCAN+rVV10 relaxation of a clean slab (64 atoms): 550 s on 16 vCPUs (AMD EPYC).", "search for sites and paths on the learned potential PET-MAD-S v1.6.0 (65 atoms): 284 s on 8 vCPUs (AMD EPYC).", "r²SCAN+rVV10 single points that steer the search in the DFT code, 3 runs (65 atoms): 101 to 171 s each on 16 vCPUs (AMD EPYC, Intel Xeon).", "search for sites and paths on the learned potential PET-MAD-S v1.6.0, corrected to the DFT points so far, 2 runs (65 atoms): 183 to 532 s each on 8 vCPUs (AMD EPYC).", "r²SCAN+rVV10 points that settle a minimum, and its search for lower states, in the DFT code, 2 runs (65 atoms): 916 to 2,066 s each on 16 vCPUs (Intel Xeon, Intel Xeon 6975P-C).", "r²SCAN+rVV10 points that settle a saddle, and its search for lower states, in the DFT code (65 atoms): 613 s on 16 vCPUs (AMD EPYC).", "r²SCAN+rVV10 single point of a clean slab, with the search for lower states, in the DFT code (64 atoms): 496 s on 16 vCPUs (AMD EPYC).", "r²SCAN+rVV10 states of a free atom in the DFT code (1 atoms): 31 s on 8 vCPUs (AMD EPYC).", "r²SCAN+rVV10 single points for the adatom's vibrations in the DFT code, 2 runs (65 atoms): 328 to 360 s each on 16 vCPUs (Intel Xeon).", "PBEsol relaxation of a bulk metal in the DFT code (2 atoms): 8 s on 8 vCPUs (AMD EPYC).", "PBEsol relaxation of a clean slab, 2 runs (64 atoms): 23 to 205 s each on 16 vCPUs (AMD EPYC).", "PBEsol single point of a clean slab, with the search for lower states, in the DFT code (64 atoms): 207 s on 16 vCPUs (AMD EPYC).", "PBEsol states of a free atom in the DFT code (1 atoms): 11 s on 8 vCPUs (AMD EPYC).", "PBEsol points that settle a minimum, and its search for lower states, in the DFT code, 2 runs (65 atoms): 367 to 406 s each on 16 vCPUs (AMD EPYC 9755, Intel Xeon).", "PBEsol points that settle a saddle, and its search for lower states, in the DFT code (65 atoms): 500 s on 16 vCPUs (AMD EPYC 9755).", "RPBE relaxation of a bulk metal in the DFT code (2 atoms): 8 s on 8 vCPUs (AMD EPYC).", "RPBE relaxation of a clean slab, 2 runs (64 atoms): 34 to 338 s each on 16 vCPUs (Intel Xeon).", "RPBE single point of a clean slab, with the search for lower states, in the DFT code (64 atoms): 342 s on 16 vCPUs (AMD EPYC).", "RPBE states of a free atom in the DFT code (1 atoms): 11 s on 8 vCPUs (AMD EPYC).", "RPBE points that settle a minimum, and its search for lower states, in the DFT code, 2 runs (65 atoms): 340 to 376 s each on 16 vCPUs (AMD EPYC, Intel Xeon 6975P-C).", "RPBE points that settle a saddle, and its search for lower states, in the DFT code (65 atoms): 438 s on 16 vCPUs (Intel Xeon)."]}